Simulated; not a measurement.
{"formula": "CsNa8B21O36", "space_group": "I-4", "property": "point defect", "of": {"defect": "Si on B's site", "site": ["B", "8g", 0.1182, 0.7688, 0.1728]}, "method": {"name": "HSE06 supercell at one k-point, with the atoms held where r²SCAN left them after a search in PBEsol, and corrected for its size", "program": "VASP 6.6.1, with our DFT code for the band gap and the permittivities, and pydefect 0.10.1 for the correction"}, "notes": ["Only the nearest neighbours are listed, so longer bonds may be left out.", "The remaining notes are on the crystal's structure and ground state.", "The gap in r²SCAN is typically 20 to 30% too narrow, by our tests."], "caution": "Some of these results are doubtful; see the notes after them.", "structure": {"cell": {"a": 15.045, "c": 6.599}, "sites": [["Cs", "2a", 0, 0, 0], ["Na", "8g", 0.1025, 0.3925, 0.9528], ["Na", "8g", 0.1734, 0.2119, 0.262], ["B", "2c", 0, 0.5, 0.25], ["B", "8g", 0.0177, 0.7851, 0.4811], ["B", "8g", 0.0463, 0.7374, 0.8413], ["B", "8g", 0.0878, 0.6135, 0.0722], ["B", "8g", 0.1044, 0.2131, 0.7226], ["B", "8g", 0.1182, 0.7688, 0.1728], ["O", "8g", 0.0258, 0.4225, 0.3735], ["O", "8g", 0.0414, 0.8021, 0.2892], ["O", "8g", 0.0501, 0.2436, 0.8709], ["O", "8g", 0.0559, 0.6407, 0.8878], ["O", "8g", 0.0708, 0.1952, 0.5305], ["O", "8g", 0.0722, 0.7503, 0.626], ["O", "8g", 0.1034, 0.7909, 0.9629], ["O", "8g", 0.1286, 0.6708, 0.2031], ["O", "8g", 0.193, 0.2024, 0.7541]], "relaxed_in": "r²SCAN", "starting_structure": "a calculated one from the Open Quantum Materials Database"}, "values": {"host_band_gap_eV": 6.55, "stable_charges": [1, -1], "transition_levels": [{"charges": "+1/-1", "above_valence_band_eV": 5.57, "below_conduction_band_eV": 0.98}]}, "ground_state": {"method": "r²SCAN", "program": "our DFT code", "energy_above_hull_meV_per_atom": 0, "magnetic_order": "none"}, "notes_on_the_results": {"notes": ["Charges from +1 to −1 were calculated, in a supercell of 132 atoms whose images lie 11.1 Å apart. There, at one mean-value k-point, away from Γ, VASP relaxed 14 defect structures with PBEsol, and then, with r²SCAN, the best at each charge that the defect held. A relaxation stops, often at its first step in the second functional, once it is predicted to gain under 4 meV more in the first or 8 meV in the second, and that gain is counted. One that runs out of steps may have up to 50 meV left. The size correction (after Kumagai and Oba) uses a static permittivity of 7.7 to 8.4 by axis. Of three sites it is on the one that is lowest at a charge of +1, by 0.48 and 0.84 eV in PBEsol. Its other charges were started only there, and on another site its levels may differ. Of the six sites that B has, only three were calculated.", "VASP then ran HSE06 on three of the defect's structures and on the perfect cell, with the atoms held. Those are the states that were stable in r²SCAN or might become so, and the hybrid hasn't tested any other charge. The valence-band top is the perfect cell's highest level, moved by r²SCAN's step from its k-point to the true top, and the gap of 6.6 eV is HSE06's by our DFT code.", "As the Fermi level rises through the gap, the defect's charge goes from +1 to −1. (+1/−1) lies 5.57 eV above the valence-band top and 0.98 eV below the conduction-band bottom. It takes more than one electron at once (negative U), and there the charge 0 lies 0.25 eV higher.", "Counting from the valence-band top, the study from r²SCAN's energies, in the same gap, has (+1/−1) at 5.54 eV.", "At a charge of +1, it has 4 O at 1.60 to 1.64 Å, where B had 4 O at 1.44 to 1.50 Å, and one Na atom has moved 0.8 Å away from the defect's site. At a charge of −1, it has 4 O at 1.67 to 1.83 Å and 1 B at 1.95 Å, where B had 4 O at 1.44 to 1.50 Å, and lies 0.4 Å off the site.", "HSE06 often makes so wide a gap too narrow, by a few tenths of an eV or, in the widest, by over 2 eV, so levels may lie further from one edge or both than is given, and one just inside the true gap may be missed."], "on_the_method": {"known_error": "Twenty donors' levels were 0.13 eV from measured ones on average, but the eight deeper than 0.1 eV were 0.3 off and the worst 1.2."}}, "run_times": {"this_property": ["Our DFT code, r²SCAN single point (66 atoms, 24 k-points): 8 s on 16 vCPUs (AMD EPYC).", "Our DFT code, HSE06 single point (66 atoms, 3×3×3 k-mesh): 4.5 min on 32 vCPUs (Intel Xeon).", "Our DFT code, r²SCAN single point with band energies (66 atoms, 24 k-points, bands at 4 k-points): 14 s on 16 vCPUs (AMD EPYC).", "Our DFT code, r²SCAN DFPT Γ-point phonons, permittivity and Born charges with their ground state (66 atoms, 24 k-points): 1.9 h on 16 vCPUs (AMD EPYC).", "pydefect, finite-size charge corrections, 15 runs: 2 to 3 s each on 4 vCPUs, summing to 38 s.", "Its runs, timed or not, include those on the perfect crystal, and the semilocal search for the defect's structures."]}}